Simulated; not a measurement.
{"formula": "TiFe", "space_group": "Pm-3m", "property": "the elastic constants, and the bulk, shear and Young's moduli", "method": {"name": "small strains, starting from the crystal as relaxed in revTPSS", "program": "VASP 6.6.1", "run_in": "revTPSS", "as_run": ["VASP strained the relaxed crystal, in revTPSS."], "in_general": "The cell is strained slightly along each independent direction, its atoms are relaxed, and the elastic constants are read from the stresses, in the ground state's own method and magnetic order. The moduli are Hill's means for a dense polycrystal at 0 K. They say how a perfect crystal gives at first, and nothing of when it yields or breaks. Our DFT code, VASP or ABINIT gives the forces and stresses, and our own scripts fit the constants to them. Outside our DFT code they also relax the atoms, and they correct VASP's stress for its cutoff."}, "notes": ["VASP strained the relaxed crystal, in revTPSS."], "structure": {"cell": {"a": 2.923}, "sites": [["Ti", "1a", 0, 0, 0], ["Fe", "1b", 0.5, 0.5, 0.5]], "relaxed_in": "revTPSS", "starting_structure": "a measured one from the Crystallography Open Database"}, "values": {"bulk_modulus_in_GPa": 213, "shear_modulus_in_GPa": 116, "Young's_modulus_in_GPa": 295}, "notes_on_the_results": {"notes": ["Elastic constants in GPa (atoms relaxed under strains of about 2%): C₁₁ = 427, C₁₂ = 105, C₄₄ = 93.4.", "A polycrystal, by Hill's mean: bulk modulus 213 GPa, shear modulus 116 GPa, Young's modulus 295 GPa, Poisson's ratio 0.27."]}, "run_times": {"this_calculation": ["The learned potential PET-OMat, finite-difference Hessian to precondition DFT's relaxation, 2 runs (2 atoms): 1 s each on 4 vCPUs (Intel Xeon).", "VASP, revTPSS relaxation in a fixed cell for the elastic constants, 2 runs (2 atoms, 28×28×28 k-mesh, 1 step): 9.9 to 11 min each on 16 vCPUs (Intel Xeon).", "Together these used 5.6 vCPU-hours."]}}